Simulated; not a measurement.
{"formula": "CaMoF5", "space_group": "C2/c", "property": "lattice thermal conductivity", "of": {"temperature_K": 600}, "method": {"name": "the phonons' Boltzmann equation with three-phonon, four-phonon and isotope scattering but none by spins, and wave-like tunnelling between branches, on forces from r²SCAN+U", "program": "The DFT code, phono3py 4.13 and FourPhonon 1.3, with our own scripts for the force constants", "known_error": "In our tests near 300 K, some in PBEsol, crystals that were too anharmonic for this method or had imaginary modes came out at 0.3 to 4 times the measured value."}, "notes": ["The crystal is taken as perfectly ordered, and any mixing of its elements on one kind of site, as in a solid solution, would usually lower the conductivity, and greatly if their masses differ widely.", "The forces are those of the ferromagnetic state that was calculated, at 0 K. Heat that the spins carry is left out, and so is their scattering of phonons. That scattering would lower the lattice's part, above all where the spins are disordered. In our test at 300 K, MnF₂, MnO and MnTe, and NiO and Fe₂O₃ with a U, came out at 0.7 to 1.4 times their measured conductivities, but Cr₂O₃ at 3.4 times.", "An element's sites are numbered in the order in which the structure lists them.", "Wavevectors q are in the reciprocal axes of the conventional cell.", "The remaining notes are on the crystal's structure and ground state.", "The gap in r²SCAN+U may be too narrow, but a U on Mo or W can also open a gap in a crystal that is really a metal.", "r²SCAN+U can choose the wrong magnetic order, or give one to a crystal that really has none."], "caution": "Some of these results are doubtful; see the notes after them.", "values": {"conductivity_W_per_m_K": null}, "structure": {"cell": {"a": 9.272, "b": 6.746, "c": 7.821, "beta": 114.61}, "sites": [["Ca", "4e", 0, 0.4625, 0.25], ["Mo", "4a", 0, 0, 0], ["F", "4e", 0, 0.1056, 0.25], ["F", "8f", 0.0108, 0.3035, 0.9684], ["F", "8f", 0.2399, 0.0263, 0.6253]], "relaxed_in": "r²SCAN+U (U = 2.7 eV on Mo)", "starting_structure": "a calculated one from the Alexandria database"}, "ground_state": {"method": "r²SCAN+U", "program": "dft", "energy_above_hull_meV_per_atom": 32, "magnetic_order": "ferromagnetic", "kind_of_order_is_decided_in_this_method": false}, "notes_on_the_results": {"notes": ["The conductivity isn't settled, since at 600 K the calculated widths of its phonons are on average 21.3% of their frequencies, counting none as over 100%, and we trust this perturbation theory only up to 8%. Without four-phonon scattering, whose calculated rates are unsure once they are so high, the mean width would be 8.3%. The fitted force constants give no imaginary phonon.", "The solution itself came to 1.07 W/(m K), as a mean over directions. That and the figures below may be far off, and count as no values. In our tests, crystals that were too anharmonic mostly came out at 0.4 to 0.9 times their measured conductivities, but CuI at 4 times. The force constants were fitted to the forces in 100 randomly displaced supercells, with Born charges found by perturbation theory with PBEsol+U, on the crystal as relaxed in that, with a U of 4.38 eV on Mo.", "By direction, the solution came to 1.33 W/(m K) along a, 0.82 along b and 0.97 along c, and its principal values are 0.82, 0.97 and 1.42. The lowest lies along b.", "The heat capacity is 2.50 MJ/(m³ K). In displacements as large as classical thermal motion's, the cubic forces are 28% of the harmonic ones. The strongest bonds set that figure, which says little of a loosely held atom. Over all the modes, most of which carry little heat, the phonons' widths are on average 21.3% of their frequencies, and would be 8.3% without four-phonon scattering. Four-phonon collisions make 44% of the scattering of those that carry the heat.", "Half of the heat is carried by phonons below 77 cm⁻¹, and nine tenths below 314, in a spectrum that reaches 639 and whose widest gap runs from 399 to 435. Half is carried by free paths of over 0.77 nm, in modes that hold 3.1% of the heat capacity. Half is carried by phonons that are faster than 2.9 km/s, and half by those that live longer than 0.30 ps. These medians follow whichever modes still carry the heat, so more scattering can raise them.", "By frequency, in steps of 50 cm⁻¹ from zero, the shares of the heat are 33, 25, 11, 5, 7, 8, 6 and 3%, with 4% above 400. By branch, counted from the lowest at each wavevector, the first 6 carry 21, 18, 8, 4, 3 and 3%, and the other 36 together 43%.", "These are the 8 modes with the largest shares of the heat on this mesh of 630 wavevectors, each with its number of equivalent wavevectors, its frequency, speed and lifetime, and their joint share: branch 1 at q = (0, 1/9, 1/7), ×4, 26 cm⁻¹, 6.9 km/s, 3.3 ps, 5.9%; branch 2 at q = (0, 0, 1/7), ×2, 25 cm⁻¹, 7.5 km/s, 4.1 ps, 5.2%; branch 2 at q = (0, 1/9, 1/7), ×4, 28 cm⁻¹, 3.2 km/s, 4.2 ps, 1.6%; branch 1 at q = (0, 0, 1/7), ×2, 19 cm⁻¹, 2.9 km/s, 7.6 ps, 1.5%; branch 2 at q = (1/5, 1/9, −1/7), ×4, 43 cm⁻¹, 6.5 km/s, 0.87 ps, 1.5%; branch 1 at q = (1/5, 1/9, 0), ×4, 20 cm⁻¹, 2.5 km/s, 4.0 ps, 1.1%; branch 1 at q = (0, 1/9, 0), ×2, 9 cm⁻¹, 1.6 km/s, 22 ps, 1.1%; branch 3 at q = (2/5, 1/9, 1/7), ×4, 57 cm⁻¹, 4.8 km/s, 1.4 ps, 0.9%. The modes nearest Γ also stand for the longer waves that the mesh misses, so their shares, and those of the lowest frequencies, depend on the mesh. The four-phonon rates are sampled at random, so the lifetime and share of a mode that is scattered mostly that way can be far off.", "It would be 79% higher without four-phonon scattering, the same with one isotope of each element, and 1% lower by relaxation times, which treat every collision as resisting the flow. Tunnelling between modes gives 55% of it, or 0.59 W/(m K), which is left out of the shares of the heat above. Our own correction for the longest sound waves, which phono3py's mesh samples poorly, gives 4% of the conductivity. In grains of 100 nm, whose walls scatter every phonon, it is 1.04 W/(m K), or 97% as much. That includes 0.59 W/(m K) of tunnelling, which was calculated again with the walls' scattering added to the modes' widths. Of the heat in those grains, tunnelling aside, half is carried below 82 cm⁻¹ and nine tenths below 320, and the lowest three branches carry 44%. With tunnelling, the conductivity within such a grain is 1.29 W/(m K) along a, 0.80 along b and 0.96 along c. Tunnelling isn't calculated again for the mean values without four-phonon scattering and with one isotope of each element, but is held at 0.59 W/(m K).", "By the fitted force constants, the lowest optical mode at Γ is 41 cm⁻¹, with 99% of its kinetic energy on F (50% on F3 and 48% on F1); and the lowest mode of the waves that double the cell, at q = (1/2, 1/2, 0), is 17 cm⁻¹, with 100% of its kinetic energy on F (52% on F3 and 34% on F1). Under 40 cm⁻¹ the fit can be off by tens of cm⁻¹, and can hide a weak instability. A mode can be low because its atoms are heavy, so these shares needn't show which atom is held most loosely.", "At 600 K its phonons are strongly damped. Heat then also shifts their frequencies, which is left out, and can change the value by a third or more.", "In its harmonic spectrum, by frozen waves, a mode at Γ or on the zone's boundary is too soft, beside the calculation's noise, to be sure of its frequency or that it's real.", "The remaining notes are on the crystal's structure and ground state.", "The magnetic order is undecided, since the lowest states are too close to rank with confidence.", "The gap depends on the order: in r²SCAN+U and on the same k-points, another state, with opposed spins and no net moment, has a gap that is 0.44 eV wider."]}, "run_times": {"this_property": ["Drawing of randomly displaced supercells: 2 s on 4 vCPUs (AMD EPYC).", "r²SCAN+U single point, 102 runs (spin-polarised): from 12 s (56 atoms, 4 k-points) to 33 s (70 atoms, 9 k-points) on 16 vCPUs (AMD EPYC), summing to 36 min.", "r²SCAN+U single point, 2 runs (42 atoms, 4 k-points, spin-polarised): 26 to 27 s each on 4 vCPUs (AMD EPYC).", "PBEsol+U single point (14 atoms, 48 k-points, spin-polarised): 12 s on 4 vCPUs (AMD EPYC).", "PBEsol+U single point (14 atoms, 192 k-points, spin-polarised): 13 s on 16 vCPUs (AMD EPYC).", "PBEsol+U relaxation (14 atoms, 48 k-points, spin-polarised, 4 steps): 10 s on 16 vCPUs (AMD EPYC).", "PBEsol+U single point with band energies, 2 runs (14 atoms, 192 k-points, spin-polarised): 13 s (bands at 30 k-points) and 19 s (bands at 106 k-points) on 16 vCPUs (AMD EPYC).", "PBEsol+U DFPT permittivity and Born charges with their ground state (14 atoms, 48 k-points, further k-points of its own for the field's response, spin-polarised): 32 s on 16 vCPUs (AMD EPYC).", "phono3py and FourPhonon, phonon Boltzmann transport with three-phonon scattering and randomly sampled four-phonon processes, after a fit of force constants to given forces (14 atoms, 630 three-phonon q-points): 6.2 min on 16 vCPUs (Intel Xeon).", "Together these used 12 vCPU-hours."]}}